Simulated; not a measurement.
{"formula": "GdScO3", "space_group": "Pnma", "property": "the gap and the moments in a hybrid functional", "method": {"name": "a hybrid functional, starting from the crystal as relaxed in r²SCAN", "program": "dft", "settings": {"hybrid": "B3LYP"}, "run_in": "B3LYP", "as_run": ["The DFT code calculated the crystal as relaxed in r²SCAN, with no atom moved and in its magnetic order, in B3LYP, which has 20% exact exchange at every range, with parameters fitted to molecules."], "in_general": "Bands and any moments are made self-consistent in the hybrid from the ground state's magnetic order, with atoms held and without spin–orbit coupling. The less a crystal screens, the more exact exchange it needs. In our tests against 125 nonmagnetic solids' measured gaps, HSE06 was mostly nearer where PBE0 gave under 5 eV, which averaged 0.5 too wide. PBE0 was nearer above. Beyond 6.5 eV both fell short. The DFT code gives the levels and the moments, and our own scripts find the band edges among them."}, "notes": ["The DFT code calculated the crystal as relaxed in r²SCAN, with no atom moved and in its magnetic order, in B3LYP, which has 20% exact exchange at every range, with parameters fitted to molecules."], "structure": {"cell": {"a": 5.75, "b": 7.944, "c": 5.479}, "sites": [["Gd", "4c", 0.0609, 0.25, 0.4819], ["Sc", "4a", 0, 0, 0], ["O", "4c", 0.4498, 0.25, 0.6221], ["O", "8d", 0.1953, 0.5638, 0.6929]], "relaxed_in": "r²SCAN", "starting_structure": "a measured one from the Crystallography Open Database"}, "values": {"band_gap_by_B3LYP_in_eV": 6.4}, "notes_on_the_results": {"notes": ["Band gap (B3LYP): 6.40 eV, direct, at Γ. r²SCAN's own gap is 4.62 eV, and direct.", "Moments in B3LYP: Gd 6.85 (6.85 before) μB, with a net moment of 0.00 μB per formula unit."]}, "run_times": {"this_calculation": ["B3LYP single point with band energies (20 atoms, 24 k-points, bands at 5 k-points, spin-polarised): 61 s on 16 vCPUs (AMD EPYC)."]}}